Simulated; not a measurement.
{"formula": "K5In3F14", "space_group": "P4/mnc", "property": "spin–orbit splittings at the band edges", "method": {"name": "r²SCAN with spin–orbit coupling", "program": "dft", "known_error": "In our tests on 11 semiconductors with no atom heavier than tellurium, r²SCAN's split-off energies were typically 5% under the measured ones (in Carrier and Wei, arXiv:cond-mat/0403409), while its gaps are usually too narrow, and its spin splittings have had only one test against measurement (Sakano et al., arXiv:1205.3005)."}, "notes": ["The bands, and so the gap, were made self-consistent with spin–orbit coupling, with no atom moved.", "The crystal has an inversion, which with time reversal keeps every level twofold, so no band's spins are split.", "The remaining notes are on the crystal's structure and ground state.", "The gap of a halide in r²SCAN is typically 25 to 35% too narrow, by our tests."], "structure": {"cell": {"a": 7.885, "c": 11.924}, "sites": [["K", "2a", 0, 0, 0], ["K", "8g", 0.2133, 0.7133, 0.25], ["In", "2b", 0, 0, 0.5], ["In", "4c", 0, 0.5, 0], ["F", "4e", 0, 0, 0.3273], ["F", "8h", 0.2526, 0.5945, 0], ["F", "16i", 0.0489, 0.3185, 0.1198]], "relaxed_in": "r²SCAN", "starting_structure": "a measured one from the Crystallography Open Database"}, "values": {"r²SCAN_gap_without_the_coupling_eV": 5.7, "r²SCAN_gap_with_the_coupling_eV": 5.7, "valence_top_at": "Γ", "conduction_bottom_at": "Γ", "valence_spin_splitting_meV": 0, "valence_spin_splitting_coefficient_α_eV_Å": 0, "conduction_spin_splitting_meV": 0, "conduction_spin_splitting_coefficient_α_eV_Å": 0}, "ground_state": {"method": "r²SCAN", "program": "dft", "energy_above_hull_meV_per_atom": 3, "magnetic_order": "none"}, "notes_on_the_results": {"notes": ["Without the coupling, neither edge is a threefold level that lies clear of the other bands, so no split-off energy is given."]}, "run_times": {"this_property": ["r²SCAN+SOC single point with band energies (44 atoms, 18 k-points, with a search for the band edges over many further k-points): 35 s on 16 vCPUs (AMD EPYC)."]}}